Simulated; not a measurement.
{"formula": "KRuF6", "space_group": "R-3m", "property": "magnetic ground state among collinear orders", "method": {"name": "r²SCAN", "program": "dft", "known_error": "On insulators without a U in our tests, it told rightly whether a magnet has a net moment or is an antiferromagnet in 124 of 135, missed measured ordered moments by 0.4 μB on average, and gave an order to 9 of 22 that really have none. Its competing phases and elements may have used one too. Put on one zero, their energies agreed within 0.13 meV per atom in nine of ten, but about one magnetic run in fifty ended in another state."}, "notes": ["The moments are spins alone, and a site's is that within a sphere whose radius is about 0.4 of its atom's shortest bond. That holds only a third to three quarters of a 4d or 5d ion's spin."], "caution": "Some of these results are doubtful; see the notes after them.", "values": {"magnetic_order": "antiferromagnetic", "kind_of_order_is_decided_in_this_method": true, "net_moment_μB_per_formula_unit": 0.0, "site_moments_μB": {"Ru": [1.62, -1.62], "F": [0.12, -0.12]}, "list_of_orders": [{"order": "the ground state's order (spins opposed in all of the Ru–Ru pairs at 4.98 Å)", "energy_meV_per_magnetic_atom": -2.8}, {"order": "spins opposed in 2/3 of the Ru–Ru pairs at 4.98 Å", "energy_meV_per_magnetic_atom": -1.8}, {"order": "spins opposed in half of the Ru–Ru pairs at 4.98 Å", "energy_meV_per_magnetic_atom": -1.3}, {"order": "spins opposed in 1/3 of the Ru–Ru pairs at 4.98 Å", "energy_meV_per_magnetic_atom": -0.9}, {"order": "parallel spins", "energy_meV_per_magnetic_atom": 0}]}, "structure": {"cell": {"a": 7.52, "c": 7.303}, "sites": [["K", "3a", 0, 0, 0], ["Ru", "3b", 0, 0, 0.5], ["F", "18h", 0.1155, 0.8845, 0.6515]], "relaxed_in": "r²SCAN", "starting_structure": "a calculated one from the Materials Project"}, "ground_state": {"method": "r²SCAN", "program": "dft", "energy_above_hull_meV_per_atom": 0}, "notes_on_the_results": {"notes": ["By their coarse meshes of k-points, the list's energies can be several meV off.", "Spins are opposed in all of the Ru–Ru pairs at 4.98 Å and in none at 6.52 Å. The spins form alternating (001) layers, 2.4 Å apart.", "This is the lowest state found from six collinear starts. The list's distances and energies, per Ru, are from rougher runs with fewer k-points, on the structure relaxed from parallel spins. With the full k-points, and relaxed only where that promised a gain, this state lies 2.7 meV per Ru below parallel spins. Relaxing this order promised next to no gain, so its structure is the one to which the parallel start relaxed. The list leaves out the state without moments, which lies at +1621.", "Without a U, the gap in r²SCAN of a compound with moments on an open d shell can be several times too narrow.", "The ground state leaves out spin–orbit coupling, which is strong on Ru, and can change or remove the moments, and with them the order and any gap."]}}